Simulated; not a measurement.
{"series": "Al(iPr-amd)Cl* → AlCl* + iPr-amd* (iPr-amd is N,N'-diisopropylacetamidinate, C8H17N2), on the clean faces of conductors", "what_changes": "the face", "about": "These values are gathered from the members' own records, and the series may have further members that aren't given here. A pair of members is compared in the methods that have both. The methods disagree on it if two put it in opposite orders, each by more than any stated margin, and it's otherwise too close to tell if one is within that margin. Signs are counted likewise. A percentage is null where the mean size is within the margin. Agreement between methods doesn't show that they're right.", "quantities": [{"quantity": "the reaction's energy, in eV", "methods_and_checks": ["Plane-wave PAW DFT. rev-vdW-DF2 made the structures and vibrations, from starts that learned potentials proposed, and r²SCAN+rVV10, optB88-vdW and RPBE are single points on those structures. optB88-vdW is close kin to rev-vdW-DF2, so their agreement shows little, and RPBE has no dispersion, so it binds large fragments too weakly. A star marks what is adsorbed. Each fragment is alone in its cell on a clean face, where a film that grows is crowded and rough. Energies are electronic, with no zero-point energy unless they say so. Against 9 binding energies of H, O and small molecules on Ru, Rh and Ir, derived from measurements, the mean absolute error was 0.33 eV (29% of the mean size) in rev-vdW-DF2, 0.49 (43%) in r²SCAN+rVV10, 0.33 (29%) in optB88-vdW and 0.29 (25%) in RPBE. In rev-vdW-DF2, all of them were too strong. RPBE's error is mostly that of NH₃ and two alkanes, which it binds too weakly or not at all. In rev-vdW-DF2, 7 differences between them of over 0.2 eV (0.61 on average) were 25% off, and 100% had the right sign. So rev-vdW-DF2 missed our pass mark (0.2 eV and 25%, with differences under 50% off and 85% right in sign). Trends between faces are barely tested. No measured case had a halogen, a precursor or a large ligand, or was on Mo or a compound. In all 26 whole reactions that were checked against tabulated enthalpies (of metal halides, carbonyls and RuO₄), all four methods put the way from the gaseous precursor to the film too far uphill, by a mean 1.6 to 1.9 eV a molecule (47% to 57% of the mean size). Their spread doesn't show this error, and how it's shared among the steps is unknown."], "members": [{"member": "CoAl(110)", "note": "Al(iPr-amd)Cl* had the program's warning on its electronic state: unconfirmed nonmagnetic state.", "rev-vdW-DF2": 0.24, "r²SCAN+rVV10": 0.19, "optB88-vdW": 0.41, "RPBE": 1.14}, {"member": "NiAl(100)", "rev-vdW-DF2": -0.3, "r²SCAN+rVV10": -0.25, "optB88-vdW": -0.25, "RPBE": -1.02}, {"member": "NiAl(110)", "rev-vdW-DF2": 0.61, "r²SCAN+rVV10": 0.6, "optB88-vdW": 0.65, "RPBE": 1.0}, {"member": "Ni₂Al₃(10-11)", "rev-vdW-DF2": -0.08, "r²SCAN+rVV10": -0.04, "optB88-vdW": -0.03, "RPBE": -0.84}, {"member": "η₂-CuAl(001)", "rev-vdW-DF2": 0.4, "r²SCAN+rVV10": 0.59, "optB88-vdW": 0.42, "RPBE": -0.02}, {"member": "θ-CuAl₂(001)", "rev-vdW-DF2": 0.31, "r²SCAN+rVV10": 0.33, "optB88-vdW": 0.41, "RPBE": -0.14}, {"member": "θ-CuAl₂(101)", "rev-vdW-DF2": 0.42, "r²SCAN+rVV10": 0.52, "optB88-vdW": 0.51, "RPBE": 0.34}], "agreement": {"margin": 0.05, "all methods but RPBE": {"on_each_member's_sign": {"agree": 6, "disagree": 0, "too_close_to_tell": 1}, "on_each_pair's_order": {"agree": 16, "disagree": 1, "too_close_to_tell": 4}}, "all methods": {"on_each_member's_sign": {"agree": 4, "disagree": 1, "too_close_to_tell": 2}, "on_each_pair's_order": {"agree": 14, "disagree": 5, "too_close_to_tell": 2}}, "r²SCAN+rVV10 against rev-vdW-DF2": {"on_each_member's_sign": {"agree": 6, "disagree": 0, "too_close_to_tell": 1}, "on_each_pair's_order": {"agree": 19, "disagree": 0, "too_close_to_tell": 2}, "mean_difference": 0.0486, "mean_absolute_difference_as_percent_of_the_mean_size": 19.5, "mean_absolute_difference_in_changes_between_members_as_percent_of_their_mean_size": 24.9}, "optB88-vdW against rev-vdW-DF2": {"on_each_member's_sign": {"agree": 6, "disagree": 0, "too_close_to_tell": 1}, "on_each_pair's_order": {"agree": 17, "disagree": 0, "too_close_to_tell": 4}, "mean_difference": 0.0743, "mean_absolute_difference_as_percent_of_the_mean_size": 22.0, "mean_absolute_difference_in_changes_between_members_as_percent_of_their_mean_size": 15.7}, "RPBE against rev-vdW-DF2": {"on_each_member's_sign": {"agree": 5, "disagree": 1, "too_close_to_tell": 1}, "on_each_pair's_order": {"agree": 16, "disagree": 4, "too_close_to_tell": 1}, "mean_difference": -0.163, "mean_absolute_difference_as_percent_of_the_mean_size": 157.6, "mean_absolute_difference_in_changes_between_members_as_percent_of_their_mean_size": 194.6}}}, {"quantity": "the barrier, as the rise from the reactants to the highest of them, the top and the products, in eV", "methods_and_checks": ["Plane-wave PAW DFT. rev-vdW-DF2 made the structures and vibrations, from starts that learned potentials proposed, and r²SCAN+rVV10, optB88-vdW and RPBE are single points on those structures. optB88-vdW is close kin to rev-vdW-DF2, so their agreement shows little, and RPBE has no dispersion, so it binds large fragments too weakly. A star marks what is adsorbed. Each fragment is alone in its cell on a clean face, where a film that grows is crowded and rough. Energies are electronic, with no zero-point energy unless they say so. Against 15 barriers of small molecules on Ru, Rh, Ir and NiAl, derived from measurements (three are those of functionals that match molecular beams, one of them RPBE), the mean absolute error was 0.41 eV (46% of the mean size) in rev-vdW-DF2, 0.50 (55%) in r²SCAN+rVV10, 0.35 (39%) in optB88-vdW and 0.16 (18%) in RPBE. On average rev-vdW-DF2 put the 7 from the gas 0.56 eV (77%) too low, the 5 splittings on the surface 0.29 eV (31%) too low and the 3 recombinations 0.28 eV (22%) too high. In rev-vdW-DF2, 29 differences between them of over 0.2 eV (0.87 on average) were 58% off, and 86% had the right sign. So rev-vdW-DF2 missed our pass mark (0.2 eV and 25%, with differences under 50% off and 85% right in sign). RPBE met it. Trends between faces are barely tested. No measured case had a halogen, a precursor or a large ligand, or was on Mo or a silicide. In all 26 whole reactions that were checked against tabulated enthalpies (of metal halides, carbonyls and RuO₄), all four methods put the way from the gaseous precursor to the film too far uphill, by a mean 1.6 to 1.9 eV a molecule (47% to 57% of the mean size). Their spread doesn't show this error, and how it's shared among the steps is unknown."], "members": [{"member": "CoAl(110)", "note": "Al(iPr-amd)Cl* had the program's warning on its electronic state: unconfirmed nonmagnetic state.", "rev-vdW-DF2": 0.75, "r²SCAN+rVV10": 0.83, "optB88-vdW": 0.82, "RPBE": 1.47}, {"member": "NiAl(100)", "rev-vdW-DF2": 1.01, "r²SCAN+rVV10": 1.18, "optB88-vdW": 1.05, "RPBE": 0.92}, {"member": "NiAl(110)", "note": "On a rigid slab the saddle has no imaginary mode, so its lowest one is left out of the rates.", "rev-vdW-DF2": 1.0, "r²SCAN+rVV10": 0.96, "optB88-vdW": 1.05, "RPBE": 1.71}, {"member": "Ni₂Al₃(10-11)", "rev-vdW-DF2": 1.16, "r²SCAN+rVV10": 1.32, "optB88-vdW": 1.19, "RPBE": 0.9}, {"member": "η₂-CuAl(001)", "note": "The reactants are still whole on both sides of this saddle, so it only changes how they're bound.", "rev-vdW-DF2": 1.43, "r²SCAN+rVV10": 1.53, "optB88-vdW": 1.5, "RPBE": 1.16}, {"member": "θ-CuAl₂(001)", "rev-vdW-DF2": 0.83, "r²SCAN+rVV10": 0.92, "optB88-vdW": 0.88, "RPBE": 0.55}, {"member": "θ-CuAl₂(101)", "r²SCAN+rVV10": 1.5, "optB88-vdW": 1.38, "RPBE": 1.4}]}]}